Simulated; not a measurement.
{"formula": "Y4AuTeSe2", "space_group": "P2/m", "property": "electric field gradients and quadrupole couplings", "method": {"name": "r²SCAN+rVV10", "program": "dft", "known_error": "These runs use's own PAW data, which differ from the ground state's."}, "notes": ["The gradients are for atoms at rest. Vzz is the tensor's principal value of largest size. A coupling is the size of eQVzz/h, for the isotope's tabulated quadrupole moment Q (Stone, IAEA, INDC(NDS)-0833, 2021). A site's number counts its element's sites in the structure's order.", "Spin–orbit coupling is left out, which can move the gradients at and beside Au and Te. In our tests it moved some heavy elements' by next to nothing, and Bi's in Bi₂Se₃ by over half."], "caution": "Some of these results are doubtful; see the notes after them.", "structure": {"cell": {"a": 7.254, "b": 4.058, "c": 7.333, "beta": 108.29}, "sites": [["Y", "2m", 0.2329, 0, 0.7387], ["Y", "2n", 0.2358, 0.5, 0.2481], ["Au", "1a", 0, 0, 0], ["Te", "1e", 0.5, 0.5, 0], ["Se", "1f", 0, 0.5, 0.5], ["Se", "1g", 0.5, 0, 0.5]], "relaxed_in": "r²SCAN+rVV10", "starting_structure": "a calculated one from the Alexandria database"}, "values": {"sites": {"Y1": {"Vzz_1e21_V_per_m2": -3.01, "asymmetry": 0.42}, "Y2": {"Vzz_1e21_V_per_m2": 1.44, "asymmetry": 0.25}, "Au": {"Vzz_1e21_V_per_m2": -24.7, "asymmetry": 1.0, "isotope": "197Au", "quadrupole_coupling_size_MHz": 326, "highest_NQR_line_MHz": 188}, "Te": {"Vzz_1e21_V_per_m2": 5.2, "asymmetry": 0.15}, "Se1": {"Vzz_1e21_V_per_m2": -2.86, "asymmetry": 0.9}, "Se2": {"Vzz_1e21_V_per_m2": -2.89, "asymmetry": 0.98}}}, "ground_state": {"method": "r²SCAN+rVV10", "program": "dft", "energy_above_hull_meV_per_atom": 50, "magnetic_order": "none"}, "notes_on_the_results": {"notes": ["By Löwdin's projections in the DFT code, Au's d orbitals hold 9.54 electrons, and dxy + dx²−y² − (dxz + dyz)/2 − dz² is +0.02, with z along the axis of Vzz. These counts move charge from anions to cations, so they compare only between sites with like neighbours, and to about 0.03 electron. A positive imbalance makes Vzz more positive, but uneven p orbitals, which aren't counted, often outweigh it.", "The gradient at Au is less sure than the known error says. Those of linear gold(I) were 11 to 38% too small, and those of square-planar gold(III) up to 1.9 mm/s off, most of all where the measured one is near zero.", "At Y1, Y2, Te, Se1 and Se2, a coarser mesh of k-points may change the gradient by up to a quarter, or by 0.04 × 10²¹ V/m² where it is small.", "Where the asymmetry is near 1, Vzz's sign and axis say little."]}, "run_times": {"this_property": ["r²SCAN+rVV10 single point with electric field gradients (8 atoms, 1,936 k-points): 88 s on 16 vCPUs (Intel Xeon).", "r²SCAN+rVV10 single point with electric field gradients on a coarser k-mesh as a check (8 atoms, 936 k-points): 2.8 min on 4 vCPUs (Intel Xeon).", "r²SCAN+rVV10 single point (8 atoms, 420 k-points): 16 s on 16 vCPUs (AMD EPYC).", "Together these used 39 vCPU-minutes."]}}